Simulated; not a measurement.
{"formula": "Fe3Al2Si3O12", "space_group": "Ia-3d", "property": "relaxed structure and ground state", "method": {"name": "r²SCAN+D4", "program": "dft", "in_general": "The crystal is relaxed with density functional theory in a plane-wave PAW code, using r²SCAN+D4, with spin. That is r²SCAN, a meta-GGA functional, with the D4 correction for dispersion forces. DFT starts from a learned potential's guess (PET-MAD or PET-OMat) where that lies near the starting structure, and from the starting structure too where the guess goes far. A few collinear magnetic orders are tried wherever a moment survives, and the relaxation keeps the starting symmetry unless such an order lowers it. All this is at 0 K, for perfectly ordered crystals, without zero-point energy, spin–orbit coupling or a Hubbard U. D4 adds an attraction between pairs of atoms, whose strength goes by their elements, their numbers of neighbours and their estimated charges, and a term for triples. For many elements the pairs' strength can change abruptly with the number of neighbours, which put steps of up to 40 meV per atom in the energies of their measured crystals as we scaled the cells. Such steps turned up with Be, Na, Mg, K, Ca, Cr, Mn, Fe, Co, Ni, Rb, Sr, Tc, Ru, Pd, In, Sn, Cs, Ba, Eu, Re, Os, Tl and Pb, though seldom with some of them. Smaller ones, of up to about 7 meV per atom, also turned up with some of the other elements, most often Mo and W."}, "notes": ["The dispersion term of r²SCAN+D4 can change abruptly with an atom's number of neighbours. As we scaled measured crystals' cells, this put steps of up to 39 meV per atom in the energies of some with Fe. We didn't check this crystal or its elements' references for such a step. One could make its cell and energy wrong."], "caution": "Some of these results are doubtful; see the notes after them.", "values": {"volume_Å3_per_atom": 9.47, "density_g_per_cm3": 4.37, "formation_energy_eV_per_atom": -2.615, "band_gap_eV": 0.85, "least_direct_gap_eV": 0.85, "magnetic_order": "ferrimagnetic", "net_spin_moment_μB_per_formula_unit": 4.0, "largest_atomic_spin_moment_μB": 3.53}, "structure": {"cell": {"a": 11.484}, "sites": [["Fe", "24c", 0.125, 0, 0.25], ["Al", "16a", 0, 0, 0], ["Si", "24d", 0.375, 0, 0.25], ["O", "96h", 0.0341, 0.0496, 0.6526]], "relaxed_in": "r²SCAN+D4", "starting_structure": "a measured one from the Crystallography Open Database", "before_relaxation": {"space_group": "Ia-3d", "cell": {"a": 11.525}, "sites": [["Fe", "24c", 0.125, 0, 0.25], ["Al", "16a", 0, 0, 0], ["Si", "24d", 0.375, 0, 0.25], ["O", "96h", 0.034, 0.049, 0.6528]]}}, "measured": ["Measured at 293 K: a = 11.525 Å (Physics and Chemistry of Minerals 19, 121, 1992; COD 9006109). That crystal was made under high pressure. The relaxed volume is 1.1% smaller. In the measured cell, the relaxed fractional coordinates put every atom within 0.01 Å of its measured place."], "notes_on_the_results": {"notes": ["Relaxed Fe₃Al₂Si₃O₁₂: space group Ia-3d, 80 atoms in the primitive cell, 9.47 Å³ per atom, 4.37 g/cm³", "Neighbours: Fe has 8 O (4 at 2.22 and 4 at 2.36 Å). Al has 6 O at 1.88 Å [AlO₆ octahedron]. Si has 4 O at 1.63 Å [SiO₄ tetrahedron, angles 101 to 114°]. O has 1 Si at 1.63 Å, 1 Al at 1.88 Å (Si–O–Al 132°) and 2 Fe at 2.22 and 2.36 Å. The shortest Fe–Si distance is 2.87 Å, Fe–Al 3.21 Å, Al–Si 3.21 Å, Fe–Fe 3.52 Å and Si–Si 3.52 Å.", "Formation energy: −2.615 eV per atom, from ferromagnetic bcc Fe (space group Im-3m), fcc Al (space group Fm-3m), Si (space group Fd-3m) and O₂ molecules.", "Magnetism: undecided, since the lowest states are too close to rank with confidence. One has opposed spins and no net moment, and the results here are for another, which is ferrimagnetic, with a net moment of 4.00 μB per formula unit (μ₀M = 0.246 T). Spins are opposed in half of the Fe–Fe pairs at 3.52 Å. The moments within atomic spheres, whose radii are about 0.4 of each atom's shortest bond and so grow with it, are Fe 3.53, 3.49 and −3.50; O 0.06, 0.00 and −0.05 μB.", "This is the lowest state found from 22 collinear starts. On the structure to which parallel spins first relaxed, rougher runs with fewer k-points give the states these energies in meV per Fe, by the share of Fe–Fe pairs that are opposed: 2/3 at 3.52 Å and 2/3 at 6.42 Å, −8.9; 7/12 at 3.52 Å and 2/3 at 6.42 Å, −8.6; 2/3 at 3.52 Å and half at 6.42 Å, −8.6; half at 3.52 Å and all at 6.42 Å, −8.3; this order (half at 3.52 Å and 2/3 at 6.42 Å), −8.2; parallel, 0. With each relaxed and with the full k-points, this state lies 3.9 meV per Fe below parallel spins. The order that is lowest in the list has no final run to set against this one, so the pattern of the opposed spins is in doubt. The list leaves out further states, from −8.3 up.", "Parallel spins gain 11.7 meV per Fe by a distortion that changes the crystal's symmetry, to which an opposed order led, and the comparison allows for that.", "This order shifts atoms by up to 0.05 Å, which is averaged out in the structure above.", "Band gap (r²SCAN+D4): 0.85 eV, direct, at N. Both edges belong to the minority spin. The valence bands are as high at H, to within 0.01 eV."], "on_the_method": {"caveats": ["The order that is lowest in the list has no final run to set against this one, so the pattern of the opposed spins is in doubt.", "Its ground state is ferrimagnetic by opposed spins, unequal in size or number, on sites that are all alike in the starting structure."]}}, "run_times": {"this_calculation": ["The learned potential PET-OMat, first guess at the structure, which DFT may not use (80 atoms): 12 s on 4 vCPUs (Intel Xeon).", "r²SCAN+D4 single point, 32 runs: from 12 s (80 atoms, 3×3×3 k-mesh, spin-polarised, light settings) to 3.9 min (80 atoms, 4×4×4 k-mesh, spin-polarised) on 16 vCPUs, summing to 42 min.", "r²SCAN+D4 relaxation, 5 runs (80 atoms, spin-polarised): from 44 s (3×3×3 k-mesh, 6 steps) to 5.6 min (4×4×4 k-mesh, 5 steps) on 16 vCPUs, summing to 16 min.", "r²SCAN+D4 single point with band energies, 3 runs (80 atoms, 4×4×4 k-mesh, spin-polarised): from 2.5 min (bands at 6 k-points) to 3.9 min (bands at 51 k-points) on 16 vCPUs, summing to 9.7 min.", "Together these used 18 vCPU-hours."]}}